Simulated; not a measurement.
{"formula": "LiMnAs2O7", "space_group": "P1", "property": "orbital make-up of the electronic states", "method": {"name": "r²SCAN+U (U = 1.7 eV on Mn), with Löwdin's projections of the states", "program": "our DFT code", "known_error": "In our tests on eleven compounds of Cr to Ni, VASP's U, which acts on other orbitals than our DFT code's, gave the d states 1 to 9 points more of the valence edge, in one made the lowest empty state another band's, and moved the d states' centre up by up to 0.4 eV and the anion's p down by up to 0.6 in the five where those were compared, while another choice of orbitals often changes a share by 10 to 60% of itself."}, "notes": ["Our DFT code projects the states on free atoms' orbitals, made orthogonal by Löwdin's method, and our own script averages over energy, so counts and shares are approximate.", "A shell's centre is the mean energy of the middle 80% of its filled states, over all its element's atoms, and its marks are the means around their 10% and 90% points. Its count includes its share of the bonds, so a formally empty shell has one too.", "What a shell has below the lowest energy that is counted, as in the 2s bands of N, O and F, is left out, so its count can be short.", "Energies are from the valence-band top, and states are counted down to −12 eV, or −17 for As 4s. A shell may have gaps between its marks, so its centre is a mean and needn't be a level. Weight in a distant band can pull a mark far out, and the centre too.", "The U lowers the filled states of the shell that it acts on and raises the empty ones, so these figures depend on its size.", "The shares of the highest filled and the lowest empty state are means over any states that are degenerate with them. Those within 0.3 eV can differ, since a flatter band nearby can outweigh that state.", "The rest of the states lies in shells that aren't named, such as most elements' outer s, or in no orbital, as between the atoms. Most metals' empty p shells aren't projected on, so their neighbours' counts and shares take in part of that weight.", "The remaining notes are on the crystal's structure and ground state.", "In our tests on oxides, the gap in r²SCAN with a U missed measured ones by 0.5 eV on average, and was about as often too wide as too narrow.", "r²SCAN+U can choose the wrong magnetic order, or give one to a crystal that really has none."], "caution": "The crystal's structure or ground state is in some doubt; see the notes after the results.", "values": {"filled_shells": {"Mn 3d": {"electrons_per_atom": 4.9, "centre_eV": -3.54, "lower_mark_eV": -6.1, "upper_mark_eV": -0.8}, "As 4s": {"electrons_per_atom": 0.5, "centre_eV": -9.56, "lower_mark_eV": -10.7, "upper_mark_eV": -6.6}, "As 4p": {"electrons_per_atom": 1.2, "centre_eV": -5.66, "lower_mark_eV": -7.8, "upper_mark_eV": -3.1}, "O 2p": {"electrons_per_atom": 5.0, "centre_eV": -3.3, "lower_mark_eV": -7.0, "upper_mark_eV": -1.3}}, "shares_within_0.3_eV_of_the_valence_band_top_percent": {"O 2p": 53, "Mn 3d": 40, "As 4p": 2, "As 4s": 1, "the rest": 5}, "shares_within_0.3_eV_of_the_conduction_band_bottom_percent": {"Mn 3d": 57, "O 2p": 29, "As 4s": 3, "As 4p": 3, "the rest": 9}, "shares_of_the_highest_filled_state_percent": {"O 2p": 56, "Mn 3d": 38, "As 4s": 1, "As 4p": 1, "the rest": 5}, "shares_of_the_lowest_empty_state_percent": {"Mn 3d": 57, "O 2p": 28, "As 4s": 4, "As 4p": 1, "the rest": 10}}, "structure": {"cell": {"a": 4.731, "b": 5.205, "c": 5.475, "alpha": 103.83, "beta": 95.24, "gamma": 99.9}, "sites": [["Li", "1a", 0, 0, 0], ["Mn", "1a", 0.0242, 0.3341, 0.5841], ["As", "1a", 0.4382, 0.8825, 0.4538], ["As", "1a", 0.625, 0.436, 0.0152], ["O", "1a", 0.2094, 0.0641, 0.3595], ["O", "1a", 0.3069, 0.6413, 0.5863], ["O", "1a", 0.3055, 0.2428, 0.8767], ["O", "1a", 0.548, 0.7498, 0.1644], ["O", "1a", 0.7524, 0.0463, 0.6428], ["O", "1a", 0.8036, 0.307, 0.2157], ["O", "1a", 0.8525, 0.5695, 0.832]], "relaxed_in": "r²SCAN+U (U = 1.7 eV on Mn)", "starting_structure": "a calculated one from the Alexandria database"}, "ground_state": {"method": "r²SCAN+U", "program": "our DFT code", "energy_above_hull_meV_per_atom": 14, "magnetic_order": "antiferromagnetic"}, "notes_on_the_results": {"notes": ["The remaining notes are on the crystal's structure and ground state.", "The electrons with a U may settle in several states, and this is the lowest that a search found in this cell."]}, "run_times": {"this_property": ["Our DFT code, r²SCAN+U single point with density of states (22 atoms, 90 k-points, 792-point k-mesh for the density of states, spin-polarised): 2.5 min on 16 vCPUs (AMD EPYC)."]}}